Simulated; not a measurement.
{"formula": "ZnNi9O10", "space_group": "P-1", "property": "electric field gradients and quadrupole couplings", "method": {"name": "r²SCAN+U (U = 2.4 eV on Ni)", "program": "our DFT code", "known_error": "In our tests on 74 crystals, none a known magnet or with a U, 83 quadrupole couplings lay typically 10% from the measured ones, but small ones can be far off, and in four salts with nearly degenerate d orbitals Fe's Mössbauer splittings were mostly 1.6 to 3 times too large."}, "notes": ["The gradients are for atoms at rest. Vzz is the tensor's principal value of largest size. A coupling is the size of eQVzz/h, for the isotope's tabulated quadrupole moment Q (Stone, IAEA, INDC(NDS)-0833, 2021). A site's number counts its element's sites in the structure's order.", "The gradients are those of the magnetic state, whose order, uneven filling of the orbitals or slight distortion can give a site a gradient or an asymmetry that the structure's symmetry forbids. Where it makes a site's atoms differ, the largest is given. An NQR line leaves out the hyperfine field of that order, which would split it.", "The remaining notes are on the crystal's structure and ground state.", "In our tests on oxides of divalent Mn or Ni, the gap in r²SCAN with a U was mostly too narrow, by up to 1.8 eV.", "r²SCAN+U can choose the wrong magnetic order, or give one to a crystal that really has none."], "caution": "Some of these results are doubtful; see the notes after them.", "structure": {"cell": {"a": 5.135, "b": 5.924, "c": 6.625, "alpha": 77.18, "beta": 75.09, "gamma": 73.28}, "sites": [["Zn", "1a", 0, 0, 0], ["Ni", "1c", 0, 0.5, 0], ["Ni", "2i", 0.2005, 0.3002, 0.5996], ["Ni", "2i", 0.2005, 0.7995, 0.6001], ["Ni", "2i", 0.3989, 0.6, 0.2005], ["Ni", "2i", 0.3997, 0.1002, 0.2005], ["O", "1f", 0.5, 0, 0.5], ["O", "1h", 0.5, 0.5, 0.5], ["O", "2i", 0.0997, 0.4003, 0.2999], ["O", "2i", 0.1004, 0.8993, 0.3023], ["O", "2i", 0.3017, 0.6982, 0.8987], ["O", "2i", 0.3025, 0.2012, 0.8994]], "relaxed_in": "r²SCAN+U (U = 2.4 eV on Ni)", "starting_structure": "a calculated one from the Materials Project"}, "values": {"sites": {"Zn": {"Vzz_1e21_V_per_m2": -0.082, "asymmetry": 0.52, "Vzz_axis": "at 25° to its shortest bond (to O)", "isotope": "67Zn", "quadrupole_coupling_size_MHz": 0.241, "highest_NQR_line_MHz": 0.069}, "Ni1": {"Vzz_1e21_V_per_m2": 0.112, "asymmetry": 0.28, "isotope": "61Ni", "quadrupole_coupling_size_MHz": 0.437, "highest_NQR_line_MHz": 0.221}, "Ni2": {"Vzz_1e21_V_per_m2": 0.102, "asymmetry": 0.12, "isotope": "61Ni", "quadrupole_coupling_size_MHz": 0.401, "highest_NQR_line_MHz": 0.201}, "Ni3": {"Vzz_1e21_V_per_m2": -0.45, "asymmetry": 0.19, "isotope": "61Ni", "quadrupole_coupling_size_MHz": 1.76, "highest_NQR_line_MHz": 0.883}, "Ni4": {"Vzz_1e21_V_per_m2": 0.41, "asymmetry": 0.22, "isotope": "61Ni", "quadrupole_coupling_size_MHz": 1.6, "highest_NQR_line_MHz": 0.805}, "Ni5": {"Vzz_1e21_V_per_m2": -0.071, "asymmetry": 0.5, "isotope": "61Ni", "quadrupole_coupling_size_MHz": 0.28, "highest_NQR_line_MHz": 0.146}, "O1": {"Vzz_1e21_V_per_m2": -0.29, "asymmetry": 0.6, "isotope": "17O", "quadrupole_coupling_size_MHz": 0.181, "highest_NQR_line_MHz": 0.051}, "O2": {"Vzz_1e21_V_per_m2": -0.22, "asymmetry": 0.87, "isotope": "17O", "quadrupole_coupling_size_MHz": 0.136, "highest_NQR_line_MHz": 0.037}, "O3": {"Vzz_1e21_V_per_m2": -0.21, "asymmetry": 0.69, "isotope": "17O", "quadrupole_coupling_size_MHz": 0.128, "highest_NQR_line_MHz": 0.036}, "O4": {"Vzz_1e21_V_per_m2": -0.64, "asymmetry": 0.25, "isotope": "17O", "quadrupole_coupling_size_MHz": 0.398, "highest_NQR_line_MHz": 0.118}, "O5": {"Vzz_1e21_V_per_m2": -0.69, "asymmetry": 0.51, "isotope": "17O", "quadrupole_coupling_size_MHz": 0.426, "highest_NQR_line_MHz": 0.122}, "O6": {"Vzz_1e21_V_per_m2": -0.74, "asymmetry": 0.22, "isotope": "17O", "quadrupole_coupling_size_MHz": 0.455, "highest_NQR_line_MHz": 0.135}}}, "ground_state": {"method": "r²SCAN+U", "program": "our DFT code", "energy_above_hull_meV_per_atom": 13, "magnetic_order": "antiferromagnetic"}, "notes_on_the_results": {"notes": ["The gradient at Ni1, Ni2, Ni3, Ni4 and Ni5 is less sure than the known error says. In our repeats of gradients over 0.3 × 10²¹ V/m² that passed our other checks, our DFT code's and VASP's sizes differed by over a quarter at 17 of 48 sites of Ni and 12 of 44 of Ir, against 4% of all others.", "Where the asymmetry is near 1, Vzz's sign and axis say little."]}, "run_times": {"this_property": ["Our DFT code, r²SCAN+U single point with electric field gradients (40 atoms, 120 k-points, spin-polarised): 4.6 min on 16 vCPUs (AMD EPYC)."]}}